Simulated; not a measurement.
{"material": "amorphous Si₆₄Al₂₇Ca₉ oxynitride with 23% N", "nominal_atomic_percent": {"Al": 10.42, "Ca": 3.47, "N": 14.13, "O": 47.29, "Si": 24.69}, "how_its_cells_were_made": "The learned potential PET-MAD-S 1.6 cooled 6 melts of about 98 atoms (starting temperature 3500 to 4100 K) at 77 to 90 K/ps, with its pressure corrected to DFT's, to 45% of their starting temperature, and then to 300 K in a few ps. VASP, in r²SCAN+rVV10 without spin, then relaxed each glass's atoms and volume at 0 K. Springs kept the hot anions from pairing. So fast a quench leaves more disorder than a real glass has, and the composition may really crystallise or unmix.", "cells": 6, "density": {"method": "The volume that VASP's r²SCAN+rVV10 gave after the learned potential's quench.", "known_error": "It was 4% from the measured density (root mean square) in 45 oxide glasses and dense films.", "g_per_cm3": 2.72}, "thermal_conductivity": {"method": "Calculated by the harmonic theory of Allen and Feldman, in r²SCAN+rVV10 without spin, by our plane-wave PAW DFT code. That relaxed each cell's atoms again at its volume, to 0.003 eV/Å, and found its force constants by perturbation theory, at 500 eV and Γ. They were interpolated to 4×4×4 wavevectors, with the long-ranged forces of the Born charges. A mode's diffusivity sums its couplings to the others by the heat flux, and we gave that sum's delta function a Gaussian's standard deviation of 1.5 to 1.6 meV, which is four spacings of the lower half of the modes. The modes have Bose–Einstein statistics, and the structure is frozen at every temperature. Anharmonicity, the long free paths of sound waves, any electrons' heat and a film's interfaces are left out.", "known_error": "It usually reads low, and it failed its check on films. For about 55 bulk oxide glasses at room temperature, it gave a median 0.8 of the measured value, and 0.65 to 1.1 for eight in ten. About a quarter of those were measured as diffusivities, which we multiplied by our own heat capacities. For 19 oxide and nitride films the median was 0.8 too, but that range was 0.5 to 1.6, and it predicted the changes between one laboratory's films no better than assuming none. In–Zn and In–Ga–Zn oxides read 0.45 to 0.75, and no oxide of Hf or Zr could be checked. Other temperatures are nearly unchecked, and the cold values can be much lower still, as Si₃N₄'s was at 100 K.", "numerical_tests": "In tests on three to fourteen oxide cells each, other k-points, a higher cutoff or HSE06 moved the value at 300 K by under 2%. Twice the atoms moved Al₂O₃'s by 2%, and SiO₂'s by −1 ± 8%. VASP's force constants, with our own sum, agreed within 3% in two cells.", "at_300_k_w_per_m_k": 1.04, "its_standard_error_over_the_cells": 0.04, "by_cell_at_300_k_w_per_m_k": {"1": 1.12, "2": 0.93, "3": 0.949, "4": 1.04, "5": 1.16, "6": 1.05}, "thermal_diffusivity_at_300_k_mm2_per_s": 0.522, "by_temperature_w_per_m_k": {"100 K": 0.463, "150 K": 0.684, "200 K": 0.842, "250 K": 0.957, "300 K": 1.04, "400 K": 1.16, "500 K": 1.23, "600 K": 1.27}}, "minimum_thermal_conductivity": {"method": "Cahill and Pohl's formula, for comparison, with the speeds of sound from Voigt's averages of VASP's r²SCAN+rVV10 elastic constants. For those a learned potential proposed how the ions follow a strain.", "known_error": "For about 75 oxides and nitrides, the value at 300 K was a median 1.0 times the measured one, and 0.7 to 1.6 for eight in ten. Such cells' Young's moduli average about a fifth under the measured ones, so the speeds are probably a tenth low.", "longitudinal_and_transverse_speeds_km_per_s": [7.0, 4.07], "at_300_k_w_per_m_k": 1.3, "at_high_temperature_w_per_m_k": 1.6}, "thermodynamics": {"method": "Our harmonic sums over the same r²SCAN+rVV10 modes of our DFT code, at constant volume.", "known_error": "They weren't checked against measurements. They leave out anharmonicity, expansion, the glass transition and the configurational entropy.", "heat_capacity_j_per_g_k": {"100 K": 0.239, "150 K": 0.394, "200 K": 0.528, "250 K": 0.641, "300 K": 0.734, "400 K": 0.872, "500 K": 0.963, "600 K": 1.02}, "vibrational_entropy_at_300_k_j_per_k_and_mole_of_atoms": 13.5, "zero_point_energy_mev_per_atom": 99.5}, "vibrations": {"method": "Our sums over the same harmonic r²SCAN+rVV10 modes and Allen–Feldman diffusivities of our DFT code, with the cells pooled. A participation ratio is 1 where all atoms share a mode's energy equally.", "known_error": "They weren't checked against measurements. In four cells of various glasses, VASP's wavenumbers agreed within about 5 cm⁻¹ (root mean square). So small a cell describes the lowest band poorly, and overstates a localised mode's participation ratio.", "columns": ["per cent of the modes", "their mean diffusivity in mm²/s", "per cent of the conductivity at 300 K", "their mean participation ratio at Γ", "per cent of the infrared intensity at Γ, by the Born charges of every cell"], "by_wavenumber_per_cm": {"0 to 100": [3.8, 1.04, 12.3, 0.31, 0.3], "100 to 200": [11.7, 0.719, 25.4, 0.41, 1.5], "200 to 300": [13.4, 0.619, 23.1, 0.46, 2.3], "300 to 400": [13.3, 0.506, 16.9, 0.49, 5.7], "400 to 500": [11.3, 0.399, 9.9, 0.45, 8.6], "500 to 600": [7.6, 0.319, 4.4, 0.37, 5.7], "600 to 700": [7.6, 0.29, 3.3, 0.32, 7.9], "700 to 800": [7.3, 0.217, 1.9, 0.29, 8.2], "800 to 900": [6.5, 0.165, 1.0, 0.18, 16.4], "900 to 1000": [6.3, 0.17, 0.7, 0.14, 17.1], "1000 to 1100": [6.4, 0.217, 0.7, 0.16, 16.2], "1100 to 1200": [4.1, 0.243, 0.4, 0.11, 8.8], "1200 to 1300": [0.7, 0.107, 0.0, 0.03, 0.9], "1300 to 1400": [0.1, 0.036, 0.0, 0.02, 0.2]}}, "dielectric_response": {"method": "Perturbation theory in r²SCAN+rVV10 by our DFT code, on a shifted 2×2×2 mesh, with the ions' part from the harmonic modes at Γ. One soft mode can dominate that part in a cell, so these are medians over every cell.", "known_error": "These weren't themselves checked against measurements. In 356 oxide cells both constants were a median 2% above those of a method in VASP, whose static constant erred by about 25% against measured oxides. That one was 1.6 to 1.8 times too high for five of nine films with much La or Zr, and only 0.4 to 0.6 of the four highest measured constants, those of Nb₂O₅, SrTa₂O₆, LaLuO₃ and a bismuth borate.", "electronic_dielectric_constant": 2.77, "static_dielectric_constant": 7.01, "mean_born_charges_e": {"Al": 2.71, "Ca": 2.38, "N": -2.08, "O": -1.79, "Si": 3.14}}, "run_times": ["r²SCAN+rVV10 relaxation, perturbation theory with a field and Allen–Feldman sums in our DFT code, 6 runs (96 to 99 atoms): 329 to 360 s each on 16 vCPUs (AMD EPYC)."]}